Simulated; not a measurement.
{"material": "amorphous LaTaO₄ on 4H-SiC", "family": "amorphous insulators on GaN and silicon carbide", "design": {"channel": "4H-SiC", "host": "La", "guest": "Ta", "share": 0.5, "nitrogen": 0}, "what": "one periodic stack of amorphous LaTaO₄ and 4H-SiC(0001), with two interfaces", "formula": "La15Ta15C120H24O72Si120", "method": "Quenched from the melt with the learned potential PET-MAD, and partly relaxed in r²SCAN with the channel's inner planes held. The barriers use this stack's line-up, HSE06 edges for the channel, and dielectric-dependent PBE0 edges for the vibrating glass. The channel is two mirrored halves, whose backs are capped with hydrogen and face each other across a gap.", "check_against_measurements": {"summary": "Barriers for holes were compared with 18 photoemission values from three groups, mostly of simple oxides on GaN. A change of insulator within one group's values was 0.63 eV off, against 1.03 eV for predicting no change, but among the metal oxides alone it was hardly better than predicting no change. Barriers for electrons failed the same check (1.6 eV off, no better than no change), and oxynitrides, the interface's own dipole and the other properties are unchecked.", "properties": {"barrier for holes": {"bar": "missed, with an error in a change of 0.63 eV, where 0.5 was allowed and predicting no change gives 1.03", "least_change_taken_as_resolved": "0.65 eV"}}, "failed": {"barrier for electrons": "an error in a change of 1.63 eV, against a bar of 0.50 and 1.60 for predicting no change"}}, "known_limit": "Against 12 measured cases on GaN and SiC, ten of this method's conduction edges were within about 0.8 eV, as often high as low. MgO's was about 3 eV too low, and that of an oxide of Al and Ti 1.5 eV too high. So a change in the barrier for electrons between insulators was no better than predicting none.", "caveats": ["By our own rule, a cell is partly crystallised if its cations' strongest Bragg peak is over half a perfect crystal's. Glassy ones have 0.15 to 0.4 of it, and some lie between.", "The hybrid's gaps of these glasses can miss those of real films by about 2 eV either way. Silica's is 9.9 eV against a measured 8.9 (Afanas'ev and Stesmans, 2000), and MgO's barriers on GaN are 2.3 eV for holes and 0.1 for electrons, against a measured 1.2 and 2.8 (Supardan and colleagues, 2019)."], "quench_ps": 13.8, "partly_crystallised": false, "strongest_bragg_peak_of_the_cations": 0.29, "barriers_ev": {"electrons": -0.089, "holes": 2.751}, "r2scan_gap_at_one_k_point_ev": 2.184, "largest_force_left_ev_angstrom": 0.21, "structure_from_learned_potential": {"lattice_angstrom": [[9.228, 5.328, 0.0], [-9.228, 5.328, 0.0], [0.0, 0.0, 44.816]], "sites_fractional": [["Si", 0.0059, 0.5013, 0.6119], ["Si", 0.1679, 0.8337, 0.6111], ["Si", 0.0002, 0.0012, 0.6105], ["Si", 0.1677, 0.3345, 0.611], ["Si", 0.3348, 0.6682, 0.6101], ["Si", 0.3347, 0.1667, 0.6115], ["Si", 0.4982, 0.4973, 0.6102], ["Si", 0.665, 0.829, 0.6126], ["Si", 0.4997, 0.0053, 0.612], ["Si", 0.6642, 0.3332, 0.6136], ["Si", 0.834, 0.6694, 0.613], ["Si", 0.8348, 0.1674, 0.6125], ["C", 0.1678, 0.6673, 0.5969], ["C", 0.3337, 0.001, 0.5971], ["C", 0.1684, 0.1681, 0.5977], ["C", 0.3327, 0.5002, 0.5967], ["C", 0.5017, 0.8371, 0.5984], ["C", 0.5006, 0.3316, 0.5972], ["C", 0.6667, 0.6657, 0.5974], ["C", 0.8314, 0.9991, 0.5982], ["C", 0.6688, 0.1694, 0.5985], ["C", 0.8346, 0.5001, 0.5998], ["C", 0.0002, 0.8342, 0.5976], ["C", 0.0001, 0.3325, 0.5974], ["Si", 0.1666, 0.6666, 0.5551], ["Si", 0.3335, 0.0002, 0.5553], ["Si", 0.1672, 0.167, 0.5553], ["Si", 0.3329, 0.4999, 0.555], ["Si", 0.5005, 0.8343, 0.5557], ["Si", 0.5004, 0.3327, 0.5553], ["Si", 0.6671, 0.6668, 0.5555], ["Si", 0.8325, 0.9996, 0.5556], ["Si", 0.6672, 0.1675, 0.5559], ["Si", 0.8331, 0.4998, 0.5563], ["Si", 0.9996, 0.8333, 0.5555], ["Si", 0.9997, 0.333, 0.5554], ["C", 0.1667, 0.5, 0.5414], ["C", 0.3333, 0.8333, 0.5414], ["C", 0.1667, 1.0, 0.5414], ["C", 0.3333, 0.3333, 0.5414], ["C", 0.5, 0.6667, 0.5414], ["C", 0.5, 0.1667, 0.5414], ["C", 0.6667, 0.5, 0.5414], ["C", 0.8333, 0.8333, 0.5414], ["C", 0.6667, 1.0, 0.5414], ["C", 0.8333, 0.3333, 0.5414], ["C", 0.0, 0.6667, 0.5414], ["C", 0.0, 0.1667, 0.5414], ["Si", 0.1667, 0.5, 0.4991], ["Si", 0.3333, 0.8333, 0.4991], ["Si", 0.1667, 1.0, 0.4991], ["Si", 0.3333, 0.3333, 0.4991], ["Si", 0.5, 0.6667, 0.4991], ["Si", 0.5, 0.1667, 0.4991], ["Si", 0.6667, 0.5, 0.4991], ["Si", 0.8333, 0.8333, 0.4991], ["Si", 0.6667, 1.0, 0.4991], ["Si", 0.8333, 0.3333, 0.4991], ["Si", 0.0, 0.6667, 0.4991], ["Si", 0.0, 0.1667, 0.4991], ["C", 0.1667, 0.6667, 0.485], ["C", 0.3333, 0.0, 0.485], ["C", 0.1667, 0.1667, 0.485], ["C", 0.3333, 0.5, 0.485], ["C", 0.5, 0.8333, 0.485], ["C", 0.5, 0.3333, 0.485], ["C", 0.6667, 0.6667, 0.485], ["C", 0.8333, 0.0, 0.485], ["C", 0.6667, 0.1667, 0.485], ["C", 0.8333, 0.5, 0.485], ["C", 0.0, 0.8333, 0.485], ["C", 0.0, 0.3333, 0.485], ["Si", 0.1667, 0.6667, 0.4429], ["Si", 0.3333, 0.0, 0.4429], ["Si", 0.1667, 0.1667, 0.4429], ["Si", 0.3333, 0.5, 0.4429], ["Si", 0.5, 0.8333, 0.4429], ["Si", 0.5, 0.3333, 0.4429], ["Si", 0.6667, 0.6667, 0.4429], ["Si", 0.8333, 0.0, 0.4429], ["Si", 0.6667, 0.1667, 0.4429], ["Si", 0.8333, 0.5, 0.4429], ["Si", 0.0, 0.8333, 0.4429], ["Si", 0.0, 0.3333, 0.4429], ["C", 1.0, 0.5, 0.429], ["C", 0.1667, 0.8333, 0.429], ["C", 0.0, 0.0, 0.429], ["C", 0.1667, 0.3333, 0.429], ["C", 0.3333, 0.6667, 0.429], ["C", 0.3333, 0.1667, 0.429], ["C", 0.5, 0.5, 0.429], ["C", 0.6667, 0.8333, 0.429], ["C", 0.5, 1.0, 0.429], ["C", 0.6667, 0.3333, 0.429], ["C", 0.8333, 0.6667, 0.429], ["C", 0.8333, 0.1667, 0.429], ["Si", 1.0, 0.5, 0.3868], ["Si", 0.1667, 0.8333, 0.3868], ["Si", 0.0, 0.0, 0.3868], ["Si", 0.1667, 0.3333, 0.3868], ["Si", 0.3333, 0.6667, 0.3868], ["Si", 0.3333, 0.1667, 0.3868], ["Si", 0.5, 0.5, 0.3868], ["Si", 0.6667, 0.8333, 0.3868], ["Si", 0.5, 1.0, 0.3868], ["Si", 0.6667, 0.3333, 0.3868], ["Si", 0.8333, 0.6667, 0.3868], ["Si", 0.8333, 0.1667, 0.3868], ["C", 0.1667, 0.6667, 0.3727], ["C", 0.3333, 0.0, 0.3727], ["C", 0.1667, 0.1667, 0.3727], ["C", 0.3333, 0.5, 0.3727], ["C", 0.5, 0.8333, 0.3727], ["C", 0.5, 0.3333, 0.3727], ["C", 0.6667, 0.6667, 0.3727], ["C", 0.8333, 0.0, 0.3727], ["C", 0.6667, 0.1667, 0.3727], ["C", 0.8333, 0.5, 0.3727], ["C", 0.0, 0.8333, 0.3727], ["C", 0.0, 0.3333, 0.3727], ["H", 0.1667, 0.6667, 0.3488], ["H", 0.3333, 0.0, 0.3488], ["H", 0.1667, 0.1667, 0.3488], ["H", 0.3333, 0.5, 0.3488], ["H", 0.5, 0.8333, 0.3488], ["H", 0.5, 0.3333, 0.3488], ["H", 0.6667, 0.6667, 0.3488], ["H", 0.8333, 0.0, 0.3488], ["H", 0.6667, 0.1667, 0.3488], ["H", 0.8333, 0.5, 0.3488], ["H", 0.0, 0.8333, 0.3488], ["H", 0.0, 0.3333, 0.3488], ["Si", 0.0045, 0.5035, 0.9991], ["Si", 0.1684, 0.8374, 0.9991], ["Si", 0.9949, 0.9982, 0.0013], ["Si", 0.1654, 0.3333, 0.0004], ["Si", 0.33, 0.6616, 0.0002], ["Si", 0.3395, 0.1728, 0.998], ["Si", 0.5007, 0.5034, 0.0003], ["Si", 0.6654, 0.8349, 0.0019], ["Si", 0.5034, 0.9999, 0.9971], ["Si", 0.6688, 0.3341, 0.9982], ["Si", 0.8329, 0.6694, 0.9993], ["Si", 0.8386, 0.1692, 0.0017], ["C", 0.1677, 0.6698, 0.0138], ["C", 0.3377, 0.0039, 0.0121], ["C", 0.1668, 0.1656, 0.0127], ["C", 0.3322, 0.4982, 0.0146], ["C", 0.4969, 0.832, 0.0133], ["C", 0.5037, 0.3365, 0.0134], ["C", 0.6684, 0.6691, 0.0144], ["C", 0.8318, 0.9998, 0.0156], ["C", 0.6673, 0.1671, 0.013], ["C", 0.8353, 0.5025, 0.0121], ["C", 0.9996, 0.8335, 0.0139], ["C", 0.0027, 0.338, 0.0148], ["Si", 0.1668, 0.6672, 0.0559], ["Si", 0.3347, 0.001, 0.0552], ["Si", 0.1671, 0.1666, 0.0557], ["Si", 0.3329, 0.4995, 0.0564], ["Si", 0.499, 0.8334, 0.0559], ["Si", 0.5006, 0.3334, 0.0557], ["Si", 0.6672, 0.6669, 0.0564], ["Si", 0.833, 0.9998, 0.057], ["Si", 0.6659, 0.1666, 0.0556], ["Si", 0.8336, 0.5004, 0.0554], ["Si", 0.9998, 0.833, 0.0561], ["Si", 0.0007, 0.3347, 0.0565], ["C", 0.1667, 0.5, 0.0701], ["C", 0.3333, 0.8333, 0.0701], ["C", 0.1667, 1.0, 0.0701], ["C", 0.3333, 0.3333, 0.0701], ["C", 0.5, 0.6667, 0.0701], ["C", 0.5, 0.1667, 0.0701], ["C", 0.6667, 0.5, 0.0701], ["C", 0.8333, 0.8333, 0.0701], ["C", 0.6667, 1.0, 0.0701], ["C", 0.8333, 0.3333, 0.0701], ["C", 0.0, 0.6667, 0.0701], ["C", 0.0, 0.1667, 0.0701], ["Si", 0.1667, 0.5, 0.1124], ["Si", 0.3333, 0.8333, 0.1124], ["Si", 0.1667, 1.0, 0.1124], ["Si", 0.3333, 0.3333, 0.1124], ["Si", 0.5, 0.6667, 0.1124], ["Si", 0.5, 0.1667, 0.1124], ["Si", 0.6667, 0.5, 0.1124], ["Si", 0.8333, 0.8333, 0.1124], ["Si", 0.6667, 1.0, 0.1124], ["Si", 0.8333, 0.3333, 0.1124], ["Si", 0.0, 0.6667, 0.1124], ["Si", 0.0, 0.1667, 0.1124], ["C", 0.1667, 0.6667, 0.1264], ["C", 0.3333, 0.0, 0.1264], ["C", 0.1667, 0.1667, 0.1264], ["C", 0.3333, 0.5, 0.1264], ["C", 0.5, 0.8333, 0.1264], ["C", 0.5, 0.3333, 0.1264], ["C", 0.6667, 0.6667, 0.1264], ["C", 0.8333, 0.0, 0.1264], ["C", 0.6667, 0.1667, 0.1264], ["C", 0.8333, 0.5, 0.1264], ["C", 0.0, 0.8333, 0.1264], ["C", 0.0, 0.3333, 0.1264], ["Si", 0.1667, 0.6667, 0.1686], ["Si", 0.3333, 0.0, 0.1686], ["Si", 0.1667, 0.1667, 0.1686], ["Si", 0.3333, 0.5, 0.1686], ["Si", 0.5, 0.8333, 0.1686], ["Si", 0.5, 0.3333, 0.1686], ["Si", 0.6667, 0.6667, 0.1686], ["Si", 0.8333, 0.0, 0.1686], ["Si", 0.6667, 0.1667, 0.1686], ["Si", 0.8333, 0.5, 0.1686], ["Si", 0.0, 0.8333, 0.1686], ["Si", 0.0, 0.3333, 0.1686], ["C", 1.0, 0.5, 0.1825], ["C", 0.1667, 0.8333, 0.1825], ["C", 0.0, 0.0, 0.1825], ["C", 0.1667, 0.3333, 0.1825], ["C", 0.3333, 0.6667, 0.1825], ["C", 0.3333, 0.1667, 0.1825], ["C", 0.5, 0.5, 0.1825], ["C", 0.6667, 0.8333, 0.1825], ["C", 0.5, 1.0, 0.1825], ["C", 0.6667, 0.3333, 0.1825], ["C", 0.8333, 0.6667, 0.1825], ["C", 0.8333, 0.1667, 0.1825], ["Si", 1.0, 0.5, 0.2247], ["Si", 0.1667, 0.8333, 0.2247], ["Si", 0.0, 0.0, 0.2247], ["Si", 0.1667, 0.3333, 0.2247], ["Si", 0.3333, 0.6667, 0.2247], ["Si", 0.3333, 0.1667, 0.2247], ["Si", 0.5, 0.5, 0.2247], ["Si", 0.6667, 0.8333, 0.2247], ["Si", 0.5, 1.0, 0.2247], ["Si", 0.6667, 0.3333, 0.2247], ["Si", 0.8333, 0.6667, 0.2247], ["Si", 0.8333, 0.1667, 0.2247], ["C", 0.1667, 0.6667, 0.2388], ["C", 0.3333, 0.0, 0.2388], ["C", 0.1667, 0.1667, 0.2388], ["C", 0.3333, 0.5, 0.2388], ["C", 0.5, 0.8333, 0.2388], ["C", 0.5, 0.3333, 0.2388], ["C", 0.6667, 0.6667, 0.2388], ["C", 0.8333, 0.0, 0.2388], ["C", 0.6667, 0.1667, 0.2388], ["C", 0.8333, 0.5, 0.2388], ["C", 0.0, 0.8333, 0.2388], ["C", 0.0, 0.3333, 0.2388], ["H", 0.1667, 0.6667, 0.2627], ["H", 0.3333, 0.0, 0.2627], ["H", 0.1667, 0.1667, 0.2627], ["H", 0.3333, 0.5, 0.2627], ["H", 0.5, 0.8333, 0.2627], ["H", 0.5, 0.3333, 0.2627], ["H", 0.6667, 0.6667, 0.2627], ["H", 0.8333, 0.0, 0.2627], ["H", 0.6667, 0.1667, 0.2627], ["H", 0.8333, 0.5, 0.2627], ["H", 0.0, 0.8333, 0.2627], ["H", 0.0, 0.3333, 0.2627], ["O", 0.0552, 0.3381, 0.698], ["Ta", 0.4222, 0.0941, 0.8834], ["La", 0.472, 0.796, 0.9261], ["O", 0.6735, 0.3344, 0.9613], ["O", 0.8614, 0.4378, 0.7433], ["O", 0.6565, 0.8165, 0.6491], ["Ta", 0.6866, 0.8434, 0.7584], ["O", 0.9196, 0.0866, 0.8235], ["O", 0.7533, 0.6463, 0.8229], ["Ta", 0.1555, 0.4746, 0.9345], ["O", 0.2571, 0.9665, 0.9049], ["O", 0.1693, 0.8329, 0.6469], ["O", 0.8352, 0.6785, 0.6493], ["O", 0.1409, 0.9666, 0.8181], ["Ta", 0.7048, 0.6752, 0.866], ["O", 0.859, 0.171, 0.9664], ["O", 0.9036, 0.8591, 0.8563], ["O", 0.4708, 0.3116, 0.8059], ["Ta", 0.8681, 0.027, 0.8703], ["O", 0.7804, 0.5646, 0.8831], ["La", 0.8556, 0.4014, 0.6865], ["O", 0.2907, 0.4384, 0.9132], ["La", 0.557, 0.4176, 0.9276], ["O", 0.5481, 0.8523, 0.7348], ["O", 0.4659, 0.5143, 0.762], ["O", 0.028, 0.5005, 0.6483], ["O", 0.701, 0.1345, 0.7919], ["O", 0.3606, 0.5272, 0.6993], ["La", 0.2776, 0.3758, 0.8641], ["Ta", 0.3223, 0.1039, 0.8009], ["O", 0.9421, 0.3722, 0.8097], ["O", 0.6556, 0.6946, 0.91], ["O", 0.3437, 0.1648, 0.6483], ["O", 0.6676, 0.8459, 0.8597], ["O", 0.6506, 0.3245, 0.6509], ["O", 0.16, 0.8407, 0.9631], ["O", 0.4171, 0.0783, 0.8409], ["O", 0.7825, 0.1431, 0.8628], ["O", 0.2502, 0.1523, 0.7688], ["O", 0.0605, 0.1551, 0.88], ["La", 0.7375, 0.1812, 0.9295], ["La", 0.2799, 0.8045, 0.7411], ["O", 0.35, 0.1922, 0.9615], ["La", 0.9002, 0.4204, 0.8616], ["O", 0.9658, 0.705, 0.786], ["La", 0.5655, 0.9577, 0.8337], ["Ta", 0.5433, 0.5199, 0.7985], ["O", 0.48, 0.3136, 0.7073], ["O", 0.1608, 0.3347, 0.6481], ["O", 0.8213, 0.5923, 0.7046], ["Ta", 0.8987, 0.183, 0.7923], ["O", 0.6685, 0.8371, 0.9647], ["Ta", 0.4664, 0.1697, 0.6801], ["La", 0.2629, 0.3221, 0.7337], ["O", 0.489, 0.4849, 0.6458], ["Ta", 0.2132, 0.5239, 0.6763], ["O", 0.3519, 0.9993, 0.702], ["La", 0.0586, 0.723, 0.922], ["La", 0.1639, 0.1199, 0.9284], ["O", 0.5028, 0.0266, 0.6486], ["Ta", 0.8683, 0.6197, 0.7474], ["O", 0.604, 0.761, 0.795], ["La", 0.0447, 0.8498, 0.6829], ["O", 0.2326, 0.6606, 0.7861], ["O", 0.3645, 0.2417, 0.8908], ["O", 0.5244, 0.5389, 0.8504], ["O", 0.8488, 0.0298, 0.7624], ["O", 0.643, 0.1864, 0.7037], ["O", 0.829, 0.6844, 0.9612], ["O", 0.7576, 0.7367, 0.7405], ["Ta", 0.8119, 0.8334, 0.9379], ["O", 0.6888, 0.4977, 0.7725], ["O", 0.3326, 0.6601, 0.6468], ["O", 0.6072, 0.2487, 0.8967], ["O", 0.1462, 0.4895, 0.8466], ["O", 0.5066, 0.5179, 0.9646], ["O", 0.0545, 0.7763, 0.7337], ["O", 0.089, 0.3209, 0.7745], ["O", 0.8477, 0.0199, 0.6987], ["Ta", 0.0064, 0.1545, 0.6772], ["O", 0.3175, 0.6409, 0.9636], ["O", 0.1401, 0.1283, 0.6991], ["O", 0.0287, 0.6733, 0.8471], ["O", 0.9871, 0.384, 0.9085], ["O", 0.9697, 0.983, 0.9646], ["O", 0.9686, 0.8766, 0.9129], ["O", 0.2282, 0.6539, 0.9121], ["O", 0.0219, 0.5096, 0.9622], ["O", 0.3275, 0.4634, 0.8108], ["La", 0.6181, 0.5971, 0.6833], ["O", 0.4982, 0.9606, 0.885], ["O", 0.4078, 0.0182, 0.7794], ["Ta", 0.164, 0.4861, 0.8045], ["Ta", 0.9732, 0.776, 0.8244], ["O", 0.7968, 0.988, 0.9117], ["O", 0.1687, 0.6363, 0.7008], ["O", 0.0038, 0.0145, 0.6473], ["La", 0.6197, 0.9597, 0.683], ["La", 0.6202, 0.259, 0.7552], ["O", 0.843, 0.168, 0.6498], ["O", 0.5175, 0.9923, 0.9602], ["O", 0.158, 0.3345, 0.9636]]}, "structure_after_r2scan": {"lattice_angstrom": [[9.228, 5.328, 0.0], [-9.228, 5.328, 0.0], [0.0, 0.0, 44.816]], "sites_fractional": [["Si", 0.0052, 0.4994, 0.6119], ["Si", 0.1678, 0.8321, 0.6111], ["Si", 0.9997, 0.9992, 0.6102], ["Si", 0.1671, 0.3328, 0.6108], ["Si", 0.334, 0.6661, 0.6104], ["Si", 0.3336, 0.1651, 0.611], ["Si", 0.4971, 0.4955, 0.61], ["Si", 0.6645, 0.8277, 0.6125], ["Si", 0.4991, 0.0032, 0.6118], ["Si", 0.6637, 0.3318, 0.6133], ["Si", 0.8336, 0.6684, 0.6125], ["Si", 0.8344, 0.1658, 0.6121], ["C", 0.1676, 0.6658, 0.5971], ["C", 0.3333, 0.9995, 0.5971], ["C", 0.1677, 0.1665, 0.5976], ["C", 0.3321, 0.499, 0.5967], ["C", 0.5006, 0.8351, 0.5986], ["C", 0.4999, 0.3304, 0.5971], ["C", 0.6657, 0.6642, 0.5974], ["C", 0.8311, 0.9975, 0.5981], ["C", 0.6682, 0.1678, 0.5985], ["C", 0.8344, 0.4991, 0.5998], ["C", 0.0004, 0.8331, 0.5975], ["C", 0.9997, 0.3313, 0.5973], ["Si", 0.1666, 0.6663, 0.5552], ["Si", 0.3335, 0.9999, 0.5552], ["Si", 0.1671, 0.1668, 0.5552], ["Si", 0.3327, 0.4997, 0.555], ["Si", 0.5002, 0.8339, 0.5557], ["Si", 0.5003, 0.3325, 0.5552], ["Si", 0.6668, 0.6665, 0.5555], ["Si", 0.8324, 0.9993, 0.5556], ["Si", 0.6671, 0.1672, 0.5558], ["Si", 0.8332, 0.4995, 0.5563], ["Si", 0.9998, 0.8331, 0.5554], ["Si", 0.9997, 0.3329, 0.5553], ["C", 0.1667, 0.5, 0.5414], ["C", 0.3333, 0.8333, 0.5414], ["C", 0.1667, 1.0, 0.5414], ["C", 0.3333, 0.3333, 0.5414], ["C", 0.5, 0.6667, 0.5414], ["C", 0.5, 0.1667, 0.5414], ["C", 0.6667, 0.5, 0.5414], ["C", 0.8333, 0.8333, 0.5414], ["C", 0.6667, 1.0, 0.5414], ["C", 0.8333, 0.3333, 0.5414], ["C", 0.0, 0.6667, 0.5414], ["C", 0.0, 0.1667, 0.5414], ["Si", 0.1667, 0.5, 0.4991], ["Si", 0.3333, 0.8333, 0.4991], ["Si", 0.1667, 1.0, 0.4991], ["Si", 0.3333, 0.3333, 0.4991], ["Si", 0.5, 0.6667, 0.4991], ["Si", 0.5, 0.1667, 0.4991], ["Si", 0.6667, 0.5, 0.4991], ["Si", 0.8333, 0.8333, 0.4991], ["Si", 0.6667, 1.0, 0.4991], ["Si", 0.8333, 0.3333, 0.4991], ["Si", 0.0, 0.6667, 0.4991], ["Si", 0.0, 0.1667, 0.4991], ["C", 0.1667, 0.6667, 0.485], ["C", 0.3333, 0.0, 0.485], ["C", 0.1667, 0.1667, 0.485], ["C", 0.3333, 0.5, 0.485], ["C", 0.5, 0.8333, 0.485], ["C", 0.5, 0.3333, 0.485], ["C", 0.6667, 0.6667, 0.485], ["C", 0.8333, 0.0, 0.485], ["C", 0.6667, 0.1667, 0.485], ["C", 0.8333, 0.5, 0.485], ["C", 0.0, 0.8333, 0.485], ["C", 0.0, 0.3333, 0.485], ["Si", 0.1667, 0.6667, 0.4429], ["Si", 0.3333, 0.0, 0.4429], ["Si", 0.1667, 0.1667, 0.4429], ["Si", 0.3333, 0.5, 0.4429], ["Si", 0.5, 0.8333, 0.4429], ["Si", 0.5, 0.3333, 0.4429], ["Si", 0.6667, 0.6667, 0.4429], ["Si", 0.8333, 0.0, 0.4429], ["Si", 0.6667, 0.1667, 0.4429], ["Si", 0.8333, 0.5, 0.4429], ["Si", 0.0, 0.8333, 0.4429], ["Si", 0.0, 0.3333, 0.4429], ["C", 1.0, 0.5, 0.429], ["C", 0.1667, 0.8333, 0.429], ["C", 0.0, 0.0, 0.429], ["C", 0.1667, 0.3333, 0.429], ["C", 0.3333, 0.6667, 0.429], ["C", 0.3333, 0.1667, 0.429], ["C", 0.5, 0.5, 0.429], ["C", 0.6667, 0.8333, 0.429], ["C", 0.5, 1.0, 0.429], ["C", 0.6667, 0.3333, 0.429], ["C", 0.8333, 0.6667, 0.429], ["C", 0.8333, 0.1667, 0.429], ["Si", 1.0, 0.5, 0.3868], ["Si", 0.1667, 0.8333, 0.3868], ["Si", 0.0, 0.0, 0.3868], ["Si", 0.1667, 0.3333, 0.3868], ["Si", 0.3333, 0.6667, 0.3868], ["Si", 0.3333, 0.1667, 0.3868], ["Si", 0.5, 0.5, 0.3868], ["Si", 0.6667, 0.8333, 0.3868], ["Si", 0.5, 1.0, 0.3868], ["Si", 0.6667, 0.3333, 0.3868], ["Si", 0.8333, 0.6667, 0.3868], ["Si", 0.8333, 0.1667, 0.3868], ["C", 0.1667, 0.6667, 0.3727], ["C", 0.3333, 0.0, 0.3727], ["C", 0.1667, 0.1667, 0.3727], ["C", 0.3333, 0.5, 0.3727], ["C", 0.5, 0.8333, 0.3727], ["C", 0.5, 0.3333, 0.3727], ["C", 0.6667, 0.6667, 0.3727], ["C", 0.8333, 0.0, 0.3727], ["C", 0.6667, 0.1667, 0.3727], ["C", 0.8333, 0.5, 0.3727], ["C", 0.0, 0.8333, 0.3727], ["C", 0.0, 0.3333, 0.3727], ["H", 0.1667, 0.6667, 0.3488], ["H", 0.3333, 0.0, 0.3488], ["H", 0.1667, 0.1667, 0.3488], ["H", 0.3333, 0.5, 0.3488], ["H", 0.5, 0.8333, 0.3488], ["H", 0.5, 0.3333, 0.3488], ["H", 0.6667, 0.6667, 0.3488], ["H", 0.8333, 0.0, 0.3488], ["H", 0.6667, 0.1667, 0.3488], ["H", 0.8333, 0.5, 0.3488], ["H", 0.0, 0.8333, 0.3488], ["H", 0.0, 0.3333, 0.3488], ["Si", 0.0032, 0.5018, 0.9992], ["Si", 0.1666, 0.836, 0.9996], ["Si", 0.9932, 0.9964, 0.0017], ["Si", 0.1642, 0.3317, 0.0005], ["Si", 0.3291, 0.6606, 0.0006], ["Si", 0.3373, 0.1709, 0.9983], ["Si", 0.4996, 0.5019, 0.0009], ["Si", 0.6638, 0.8331, 0.0021], ["Si", 0.5024, 0.9991, 0.9971], ["Si", 0.6677, 0.3331, 0.9983], ["Si", 0.8319, 0.668, 1.0], ["Si", 0.8364, 0.1675, 0.0014], ["C", 0.1665, 0.6684, 0.0138], ["C", 0.3364, 0.0025, 0.0121], ["C", 0.1651, 0.1643, 0.0129], ["C", 0.331, 0.4969, 0.0147], ["C", 0.496, 0.8309, 0.0134], ["C", 0.5023, 0.3348, 0.0136], ["C", 0.6674, 0.6679, 0.0147], ["C", 0.8304, 0.9989, 0.0156], ["C", 0.6665, 0.1663, 0.013], ["C", 0.8346, 0.5012, 0.0121], ["C", 0.9985, 0.8325, 0.0143], ["C", 0.0012, 0.336, 0.0146], ["Si", 0.1665, 0.6668, 0.0559], ["Si", 0.3346, 0.0007, 0.0552], ["Si", 0.1666, 0.1662, 0.0558], ["Si", 0.3326, 0.4992, 0.0564], ["Si", 0.4988, 0.8331, 0.0559], ["Si", 0.5005, 0.3331, 0.0557], ["Si", 0.6671, 0.6668, 0.0565], ["Si", 0.8326, 0.9996, 0.0569], ["Si", 0.6658, 0.1664, 0.0555], ["Si", 0.8336, 0.5001, 0.0555], ["Si", 0.9995, 0.8328, 0.0563], ["Si", 0.0004, 0.3344, 0.0563], ["C", 0.1667, 0.5, 0.0701], ["C", 0.3333, 0.8333, 0.0701], ["C", 0.1667, 1.0, 0.0701], ["C", 0.3333, 0.3333, 0.0701], ["C", 0.5, 0.6667, 0.0701], ["C", 0.5, 0.1667, 0.0701], ["C", 0.6667, 0.5, 0.0701], ["C", 0.8333, 0.8333, 0.0701], ["C", 0.6667, 1.0, 0.0701], ["C", 0.8333, 0.3333, 0.0701], ["C", 0.0, 0.6667, 0.0701], ["C", 0.0, 0.1667, 0.0701], ["Si", 0.1667, 0.5, 0.1124], ["Si", 0.3333, 0.8333, 0.1124], ["Si", 0.1667, 1.0, 0.1124], ["Si", 0.3333, 0.3333, 0.1124], ["Si", 0.5, 0.6667, 0.1124], ["Si", 0.5, 0.1667, 0.1124], ["Si", 0.6667, 0.5, 0.1124], ["Si", 0.8333, 0.8333, 0.1124], ["Si", 0.6667, 1.0, 0.1124], ["Si", 0.8333, 0.3333, 0.1124], ["Si", 0.0, 0.6667, 0.1124], ["Si", 0.0, 0.1667, 0.1124], ["C", 0.1667, 0.6667, 0.1264], ["C", 0.3333, 0.0, 0.1264], ["C", 0.1667, 0.1667, 0.1264], ["C", 0.3333, 0.5, 0.1264], ["C", 0.5, 0.8333, 0.1264], ["C", 0.5, 0.3333, 0.1264], ["C", 0.6667, 0.6667, 0.1264], ["C", 0.8333, 0.0, 0.1264], ["C", 0.6667, 0.1667, 0.1264], ["C", 0.8333, 0.5, 0.1264], ["C", 0.0, 0.8333, 0.1264], ["C", 0.0, 0.3333, 0.1264], ["Si", 0.1667, 0.6667, 0.1686], ["Si", 0.3333, 0.0, 0.1686], ["Si", 0.1667, 0.1667, 0.1686], ["Si", 0.3333, 0.5, 0.1686], ["Si", 0.5, 0.8333, 0.1686], ["Si", 0.5, 0.3333, 0.1686], ["Si", 0.6667, 0.6667, 0.1686], ["Si", 0.8333, 0.0, 0.1686], ["Si", 0.6667, 0.1667, 0.1686], ["Si", 0.8333, 0.5, 0.1686], ["Si", 0.0, 0.8333, 0.1686], ["Si", 0.0, 0.3333, 0.1686], ["C", 1.0, 0.5, 0.1825], ["C", 0.1667, 0.8333, 0.1825], ["C", 0.0, 0.0, 0.1825], ["C", 0.1667, 0.3333, 0.1825], ["C", 0.3333, 0.6667, 0.1825], ["C", 0.3333, 0.1667, 0.1825], ["C", 0.5, 0.5, 0.1825], ["C", 0.6667, 0.8333, 0.1825], ["C", 0.5, 1.0, 0.1825], ["C", 0.6667, 0.3333, 0.1825], ["C", 0.8333, 0.6667, 0.1825], ["C", 0.8333, 0.1667, 0.1825], ["Si", 1.0, 0.5, 0.2247], ["Si", 0.1667, 0.8333, 0.2247], ["Si", 0.0, 0.0, 0.2247], ["Si", 0.1667, 0.3333, 0.2247], ["Si", 0.3333, 0.6667, 0.2247], ["Si", 0.3333, 0.1667, 0.2247], ["Si", 0.5, 0.5, 0.2247], ["Si", 0.6667, 0.8333, 0.2247], ["Si", 0.5, 1.0, 0.2247], ["Si", 0.6667, 0.3333, 0.2247], ["Si", 0.8333, 0.6667, 0.2247], ["Si", 0.8333, 0.1667, 0.2247], ["C", 0.1667, 0.6667, 0.2388], ["C", 0.3333, 0.0, 0.2388], ["C", 0.1667, 0.1667, 0.2388], ["C", 0.3333, 0.5, 0.2388], ["C", 0.5, 0.8333, 0.2388], ["C", 0.5, 0.3333, 0.2388], ["C", 0.6667, 0.6667, 0.2388], ["C", 0.8333, 0.0, 0.2388], ["C", 0.6667, 0.1667, 0.2388], ["C", 0.8333, 0.5, 0.2388], ["C", 0.0, 0.8333, 0.2388], ["C", 0.0, 0.3333, 0.2388], ["H", 0.1667, 0.6667, 0.2627], ["H", 0.3333, 0.0, 0.2627], ["H", 0.1667, 0.1667, 0.2627], ["H", 0.3333, 0.5, 0.2627], ["H", 0.5, 0.8333, 0.2627], ["H", 0.5, 0.3333, 0.2627], ["H", 0.6667, 0.6667, 0.2627], ["H", 0.8333, 0.0, 0.2627], ["H", 0.6667, 0.1667, 0.2627], ["H", 0.8333, 0.5, 0.2627], ["H", 0.0, 0.8333, 0.2627], ["H", 0.0, 0.3333, 0.2627], ["O", 0.0501, 0.3301, 0.6975], ["Ta", 0.4121, 0.0835, 0.885], ["La", 0.4712, 0.801, 0.9266], ["O", 0.6719, 0.3338, 0.9614], ["O", 0.839, 0.4253, 0.741], ["O", 0.6547, 0.8152, 0.6492], ["Ta", 0.6263, 0.7858, 0.7614], ["O", 0.8661, 0.0468, 0.8235], ["O", 0.742, 0.6445, 0.8215], ["Ta", 0.1626, 0.4763, 0.9349], ["O", 0.2534, 0.9575, 0.9075], ["O", 0.1701, 0.8305, 0.647], ["O", 0.8345, 0.6793, 0.6488], ["O", 0.1235, 0.968, 0.811], ["Ta", 0.7054, 0.6728, 0.8672], ["O", 0.8534, 0.1678, 0.9659], ["O", 0.8979, 0.8488, 0.8556], ["O", 0.4871, 0.2868, 0.8125], ["Ta", 0.8597, 0.0223, 0.8707], ["O", 0.7883, 0.5651, 0.8819], ["La", 0.8521, 0.395, 0.6863], ["O", 0.3025, 0.4477, 0.9137], ["La", 0.5451, 0.4091, 0.9286], ["O", 0.5183, 0.8182, 0.733], ["O", 0.5003, 0.5728, 0.7728], ["O", 0.0268, 0.4965, 0.6484], ["O", 0.6998, 0.1386, 0.7875], ["O", 0.3532, 0.5122, 0.7], ["La", 0.2738, 0.367, 0.8654], ["Ta", 0.3238, 0.0879, 0.8019], ["O", 0.9502, 0.3386, 0.8098], ["O", 0.6556, 0.6856, 0.9106], ["O", 0.3405, 0.1603, 0.648], ["O", 0.6617, 0.8375, 0.8632], ["O", 0.6496, 0.3226, 0.6507], ["O", 0.1554, 0.8386, 0.9636], ["O", 0.3869, 0.0536, 0.8426], ["O", 0.7915, 0.1535, 0.8662], ["O", 0.3339, 0.1802, 0.7652], ["O", 0.0565, 0.1447, 0.8784], ["La", 0.742, 0.1875, 0.9284], ["La", 0.2639, 0.7838, 0.742], ["O", 0.3447, 0.1888, 0.9618], ["La", 0.9292, 0.4265, 0.8588], ["O", 0.9496, 0.6852, 0.7852], ["La", 0.566, 0.9625, 0.833], ["Ta", 0.5465, 0.4861, 0.8045], ["O", 0.4804, 0.309, 0.7057], ["O", 0.1599, 0.331, 0.648], ["O", 0.8247, 0.5921, 0.7024], ["Ta", 0.876, 0.1393, 0.7885], ["O", 0.6646, 0.8328, 0.9649], ["Ta", 0.464, 0.161, 0.6788], ["La", 0.2611, 0.3015, 0.7313], ["O", 0.485, 0.4814, 0.6457], ["Ta", 0.2098, 0.5156, 0.6761], ["O", 0.3515, 0.9962, 0.7026], ["La", 0.048, 0.7106, 0.9241], ["La", 0.1576, 0.1071, 0.9289], ["O", 0.501, 0.0219, 0.6487], ["Ta", 0.8517, 0.6105, 0.7461], ["O", 0.5701, 0.8111, 0.799], ["La", 0.0415, 0.8417, 0.6825], ["O", 0.2148, 0.5947, 0.7764], ["O", 0.3521, 0.2311, 0.8919], ["O", 0.5244, 0.5243, 0.8505], ["O", 0.8073, 0.9717, 0.7635], ["O", 0.6397, 0.175, 0.7021], ["O", 0.8282, 0.6821, 0.9618], ["O", 0.7348, 0.7065, 0.741], ["Ta", 0.8086, 0.8293, 0.9385], ["O", 0.6704, 0.4702, 0.7743], ["O", 0.3315, 0.6554, 0.6474], ["O", 0.5925, 0.2406, 0.8985], ["O", 0.1659, 0.493, 0.8421], ["O", 0.5051, 0.5155, 0.9652], ["O", 0.0433, 0.7664, 0.7342], ["O", 0.0743, 0.2652, 0.7722], ["O", 0.8429, 0.0155, 0.6984], ["Ta", 0.9979, 0.1472, 0.6763], ["O", 0.3158, 0.6391, 0.9639], ["O", 0.133, 0.1187, 0.699], ["O", 0.0358, 0.681, 0.8437], ["O", 0.9972, 0.3854, 0.9077], ["O", 0.9657, 0.9785, 0.9649], ["O", 0.9628, 0.8684, 0.9128], ["O", 0.227, 0.6549, 0.9123], ["O", 0.0205, 0.5069, 0.962], ["O", 0.3118, 0.3958, 0.8096], ["La", 0.6206, 0.595, 0.6819], ["O", 0.5002, 0.9617, 0.8864], ["O", 0.3923, 0.978, 0.7846], ["Ta", 0.1592, 0.4399, 0.8008], ["Ta", 0.9671, 0.774, 0.8219], ["O", 0.7967, 0.9851, 0.9128], ["O", 0.1632, 0.6271, 0.7006], ["O", 0.0024, 0.0098, 0.6471], ["La", 0.6112, 0.9473, 0.6839], ["La", 0.5985, 0.2376, 0.7528], ["O", 0.8437, 0.1649, 0.6495], ["O", 0.5166, 0.9913, 0.9603], ["O", 0.158, 0.3326, 0.9635]]}, "definitions": "The barrier for holes is the channel's valence edge less the insulator's, and that for electrons is the insulator's conduction edge less the channel's. By our own rule, the glass's valence edge passes over one filled level for every 20 anions, which in oxides usually puts it 0.2 to 0.7 eV under the highest, and with nitrogen can put it further. Its conduction edge passes over up to as many empty levels that are spread over fewer than ten atoms.", "run_times": ["r²SCAN and HSE06 on the channel's crystal (8 atoms): 8 s on 16 vCPUs (Intel Xeon).", "melt, quench and vibrations of the glass with PET-MAD, 6 runs (96 atoms): 707 to 2,110 s each on 4 vCPUs (AMD EPYC, Intel Xeon).", "r²SCAN relaxation of the glass in the DFT code, 6 runs (96 atoms): 249 to 568 s each on 16 vCPUs (AMD EPYC).", "levels of the glass in the DFT code, once with HSE06 and twice with dielectric-dependent PBE0, 6 runs (96 atoms): 239 to 573 s each on 16 vCPUs (AMD EPYC, Intel Xeon).", "melt and quench of the insulator on the channel with PET-MAD, 10 runs (270 atoms): 1,051 to 1,424 s each on 16 vCPUs (AMD EPYC).", "r²SCAN relaxation of the stack in the DFT code, 10 runs (366 atoms): 294 to 514 s each on 16 vCPUs (AMD EPYC, Intel Xeon)."]}